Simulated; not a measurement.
{"film": "amorphous In₂O₃", "defect": "one added Cl", "method": "Plane-wave PAW DFT in our DFT code, at the one k-point (¼, ¼, ¼) and at the film's own fixed lattice. r²SCAN found the structures, with the middle of a smooth cutoff at 330 eV in the searches and then at 540 eV. HSE06, DD-PBE0 and HISS are single points at those structures, at 510 eV. DD-PBE0 has 1/ε∞ = 0.243 of exact exchange, by the film's calculated ε∞, and HISS is a double range-separated hybrid. An even number of electrons was relaxed without spin, and then tested for a lower magnetic state in r²SCAN, but not in the hybrids. \"HSE06, relaxed\" is no single point, but has each structure converged again in HSE06. At each charge DFT relaxed starting structures about the site. Where a first round of those gave a form of the wanted sort, with an even number of electrons, a learned potential proposed more. The lowest form of that sort was taken, which needn't be the lowest in the cell. Where hops were searched, it then settled, step by step, into any lower minimum that it reaches with its charge kept, either over less than 0.2 eV or, if that minimum is no hop away, by a way no higher than its lowest hop. The film wasn't annealed about it. Only the ion Cl⁻ was searched, between the film's atoms or in the place of an O that it pushes out. The first starts lay within about 3.5 Å of the chosen O, and were followed wherever they relaxed to. A formation energy has the Fermi level at the same method's conduction edge, counts Cl from ½Cl₂ at rest, and has Kumagai and Oba's correction for a charge's images. A site that has no such form, as one that traps nothing, has no value. Two sites that lead to one form count once. Each quantity is over the sites that have it in all the methods shown, if there are at least four, and a method that lacks over a fifth of its sites isn't shown. Any groups are by the metals about the defect's anion, or for a level or a filling about the O that was taken out.", "film's_making": "The film is modelled by 7 cubic, periodic and stoichiometric cells of 180 atoms, with no surface and no hydrogen of their own. A learned potential cooled each from a melt, at 30 K/ps from 1,900 to 700 K, at no pressure. Most compositions were cooled more slowly, but those like this one then tend to crystallise. 5 more of this film's cells were dropped for beginning to crystallise. r²SCAN relaxed the cells to zero pressure, though a cube keeps a shear stress of about 1 GPa, and aged them: it put a vacancy (neutral, and +2) or a proton at each O, or a hydride beside each metal atom, relaxed, undid that and relaxed again, and kept any form that was over 0.04 eV lower with no O–O or metal–metal bond. A wider search can still find lower ones. A sputtered or ALD film isn't made so, and its structure may differ.", "known_errors": {"levels": "At 30 sites of ten such defects in three compositions, r²SCAN's search was repeated with up to twice the starts and other random shakes. Of their 55 forms, 51 kept their energy within 0.05 eV. The other four differed by 0.3 to 0.5 eV (20 to 35% of r²SCAN's mean gap), two each way, so a search can miss a lower form. In cells four times as large, relaxed again in r²SCAN at the lower cutoff and with no new search, 55 formation energies moved by 0.13 eV, and 39 levels by 0.12 (root mean squares; both about 9% of that gap). Those of charged added O, of two holes and of two trapped electrons moved by up to 0.5. At the same structures, 16 r²SCAN levels differed in VASP by 0.04 eV, and 47 formation energies by 0.08 (root mean squares; 3 and 6% of that gap)."}, "lab_check": {"levels": "No energy or level of this defect in an amorphous film was compared with a measurement, so those and their trends with composition are unchecked. In crystals, the enthalpies of making ZnCl₂, GaCl₃ and InCl₃ from their metals' oxides and Cl₂, with O₂ given off, were compared with measured ones, at 298 K and with r²SCAN's harmonic modes. HSE06's were 0.06 eV off for each Cl (a root mean square; 25% of these small enthalpies), within our bar of 0.2 eV, r²SCAN's 28%, DD-PBE0's 24% and HISS's 9%. HSE06's changes between metals were off by 12% of the measured changes, within our bar of 50%. None has dispersion, which would lower these open crystals, so errors may cancel there. HSE06's gap of amorphous InGaZnO₄ is 21% under measured ones, and DD-PBE0's and HISS's are 8 to 9% over."}, "density_g/cm³": 6.77, "sites": "7 in 7 cells, each an O that was chosen at random, apart from its cell's others", "of_which_are_in_a_lower_form_of_their_cell,_to_which_the_defect_led,_and_needn't_be_typical": 1, "of_which_had_their_hops_searched,_and_so_could_settle_lower": 7, "mean_gap_eV": {"r²SCAN": 1.02, "HSE06": 1.97, "DD-PBE0": 2.59, "HISS": 2.9, "HSE06, relaxed": 2.05}, "the formation energy at charge −1, in eV": {"sites": 7, "mean": {"r²SCAN": -0.49, "HSE06": -0.26, "DD-PBE0": -0.55, "HISS": -0.83, "HSE06, relaxed": -0.3}, "standard_deviation": {"r²SCAN": 0.4, "HSE06": 0.37, "DD-PBE0": 0.37, "HISS": 0.38, "HSE06, relaxed": 0.39}, "least": {"r²SCAN": -1.32, "HSE06": -1.06, "DD-PBE0": -1.34, "HISS": -1.63, "HSE06, relaxed": -1.15}, "most": {"r²SCAN": -0.17, "HSE06": -0.02, "DD-PBE0": -0.3, "HISS": -0.52, "HSE06, relaxed": -0.05}}}